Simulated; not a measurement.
{"formula": "Nb5VMn4", "space_group": "P4/mmm", "property": "Bader charges", "method": {"name": "r²SCAN, with Bader's analysis of the density", "program": "our DFT code", "known_error": "In our tests on over 100 crystals, our DFT code's and VASP's mean charges of an element differed by 0.01 e in the median, and by about 0.3 e at most, in perchlorates, where our DFT code's match a calculation with all the electrons."}, "notes": ["Sites are numbered by element in the order of the structure's list, and are given only where an element's atoms differ by 0.05 e or more.", "A Bader charge is not an oxidation state: in a salt it's usually smaller, and in an alloy it also counts how the atoms share the space.", "Our own script averages the atoms' charges, and gives any maximum of the density on a bond between two like atoms of a non-metal or metalloid to those atoms.", "Electrons between the atoms, as in an electride, count as an atom's unless the density has a maximum there.", "The remaining notes are on the crystal's structure and ground state.", "r²SCAN can give a metal moments that are too large, or that the real one lacks, and can choose the wrong order."], "structure": {"cell": {"a": 3.063, "c": 15.492}, "sites": [["Nb", "1a", 0, 0, 0], ["Nb", "2g", 0, 0, 0.1966], ["Nb", "2g", 0, 0, 0.3931], ["V", "1d", 0.5, 0.5, 0.5], ["Mn", "2h", 0.5, 0.5, 0.0983], ["Mn", "2h", 0.5, 0.5, 0.2948]], "relaxed_in": "r²SCAN", "starting_structure": "a calculated one from the Alexandria database"}, "values": {"mean_charges_e": {"Nb": 0.56, "V": 0.19, "Mn": -0.74}, "charges_of_unlike_sites_e": {"Nb1": 0.74, "Nb2": 0.72, "Nb3": 0.29}, "mean_basin_volumes_Å3": {"Nb": 15.0, "V": 12.9, "Mn": 14.4}}, "ground_state": {"method": "r²SCAN", "program": "our DFT code", "energy_above_hull_meV_per_atom": 88, "magnetic_order": "antiferromagnetic"}, "run_times": {"this_property": ["Our DFT code, r²SCAN single point with Bader charges (20 atoms, 288 k-points, spin-polarised): 58 s on 16 vCPUs (AMD EPYC)."]}}